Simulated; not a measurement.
{"formula": "Tl4Mg3Cl10", "space_group": "I4/mmm", "property": "Bader charges", "method": {"name": "r²SCAN+rVV10, with Bader's analysis of the density", "program": "our DFT code", "known_error": "In our tests on over 100 crystals, our DFT code's and VASP's mean charges of an element differed by 0.01 e in the median, and by about 0.3 e at most, in perchlorates, where our DFT code's match a calculation with all the electrons."}, "notes": ["A Bader charge is not an oxidation state: in a salt it's usually smaller, and in an alloy it also counts how the atoms share the space.", "Our own script averages the atoms' charges, and gives any maximum of the density on a bond between two like atoms of a non-metal or metalloid to those atoms.", "The values leave out spin–orbit coupling.", "The remaining notes are on the crystal's structure and ground state.", "Without spin–orbit coupling, the gap in r²SCAN+rVV10 of a halide of Tl or Pb is typically about 10% too narrow.", "With spin–orbit coupling a gap in r²SCAN+rVV10 is usually too narrow, so it needn't be nearer the real one than the gap without."], "structure": {"cell": {"a": 4.93, "c": 35.468}, "sites": [["Tl", "4e", 0, 0, 0.2987], ["Tl", "4e", 0, 0, 0.4316], ["Mg", "2a", 0, 0, 0], ["Mg", "4e", 0, 0, 0.141], ["Cl", "4c", 0, 0.5, 0], ["Cl", "4e", 0, 0, 0.0698], ["Cl", "4e", 0, 0, 0.21], ["Cl", "8g", 0, 0.5, 0.138]], "relaxed_in": "r²SCAN+rVV10", "starting_structure": "a calculated one from the Alexandria database"}, "values": {"mean_charges_e": {"Tl": 0.79, "Mg": 1.74, "Cl": -0.84}, "mean_basin_volumes_Å3": {"Tl": 30.8, "Mg": 5.3, "Cl": 29.0}}, "ground_state": {"method": "r²SCAN+rVV10", "program": "our DFT code", "energy_above_hull_meV_per_atom": 14, "magnetic_order": "none"}, "run_times": {"this_property": ["Our DFT code, r²SCAN+rVV10 single point with Bader charges (17 atoms, 128 k-points): 39 s on 4 vCPUs (Intel Xeon)."]}}